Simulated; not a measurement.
{"formula": "CaTe2O5", "space_group": "P2_1/c", "property": "electric field gradients and quadrupole couplings", "method": {"name": "r²SCAN", "program": "dft", "known_error": "In our tests on 74 crystals, 83 quadrupole couplings of various elements lay typically 10% from the measured ones, and within 25% four times in five, though small ones can be far off."}, "notes": ["The gradients are for atoms at rest. Vzz is the tensor's principal value of largest size. A coupling is the size of eQVzz/h, for the isotope's tabulated quadrupole moment Q (Stone, IAEA, INDC(NDS)-0833, 2021). A site's number counts its element's sites in the structure's order.", "Spin–orbit coupling is left out, which can move the gradients at and beside Te. In our tests it moved some heavy elements' by next to nothing, and Bi's in Bi₂Se₃ by over half.", "The remaining notes are on the crystal's structure and ground state.", "The gap in r²SCAN is typically 20 to 30% too narrow, by our tests."], "values": {"sites": {"Ca": {"Vzz_1e21_V_per_m2": 2.68, "asymmetry": 0.64, "isotope": "43Ca", "quadrupole_coupling_size_MHz": 2.64, "highest_NQR_line_MHz": 0.542}, "Te1": {"Vzz_1e21_V_per_m2": -52.9, "asymmetry": 0.68}, "Te2": {"Vzz_1e21_V_per_m2": -50.6, "asymmetry": 0.43}, "O1": {"Vzz_1e21_V_per_m2": 11.5, "asymmetry": 0.16, "Vzz_axis": "towards a neighbouring Te", "isotope": "17O", "quadrupole_coupling_size_MHz": 7.12, "highest_NQR_line_MHz": 2.13}, "O2": {"Vzz_1e21_V_per_m2": 11.2, "asymmetry": 0.21, "Vzz_axis": "towards a neighbouring Te", "isotope": "17O", "quadrupole_coupling_size_MHz": 6.95, "highest_NQR_line_MHz": 2.07}, "O3": {"Vzz_1e21_V_per_m2": 11.6, "asymmetry": 0.3, "Vzz_axis": "towards a neighbouring Te", "isotope": "17O", "quadrupole_coupling_size_MHz": 7.17, "highest_NQR_line_MHz": 2.11}, "O4": {"Vzz_1e21_V_per_m2": 9.56, "asymmetry": 0.68, "Vzz_axis": "at 23° to its shortest bond (to Te)", "isotope": "17O", "quadrupole_coupling_size_MHz": 5.92, "highest_NQR_line_MHz": 1.65}, "O5": {"Vzz_1e21_V_per_m2": 10.4, "asymmetry": 0.46, "Vzz_axis": "at 15° to its shortest bond (to Te)", "isotope": "17O", "quadrupole_coupling_size_MHz": 6.47, "highest_NQR_line_MHz": 1.87}}}, "structure": {"cell": {"a": 9.469, "b": 5.735, "c": 11.093, "beta": 114.76}, "sites": [["Ca", "4e", 0.0221, 0.2012, 0.1396], ["Te", "4e", 0.2612, 0.6809, 0.2215], ["Te", "4e", 0.3492, 0.143, 0.4901], ["O", "4e", 0.1171, 0.6428, 0.5866], ["O", "4e", 0.1391, 0.511, 0.2855], ["O", "4e", 0.2043, 0.522, 0.8453], ["O", "4e", 0.2253, 0.0883, 0.5977], ["O", "4e", 0.4779, 0.6066, 0.0909]], "relaxed_in": "r²SCAN", "starting_structure": "a measured one from the Crystallography Open Database"}, "ground_state": {"method": "r²SCAN", "program": "dft", "energy_above_hull_meV_per_atom": 0, "magnetic_order": "none"}, "notes_on_the_results": {"notes": ["By Löwdin's projections, O1's p orbital along the axis of Vzz holds 1.46 electrons, and the two across it 1.79 each on average; O2's p orbital along the axis of Vzz holds 1.48 electrons, and the two across it 1.79 each on average; O3's p orbital along the axis of Vzz holds 1.46 electrons, and the two across it 1.79 each on average. These counts move charge from anions to cations, so they compare only between sites with like neighbours, and to about 0.03 electron. In our tests such counts followed large changes of a gradient, but not always those of about 10%."]}, "run_times": {"this_property": ["r²SCAN single point with electric field gradients (32 atoms, 80 k-points): 14 s on 16 vCPUs (AMD EPYC).", "r²SCAN single point (32 atoms, 80 k-points): 18 s on 16 vCPUs (AMD EPYC).", "Together these used 8.5 vCPU-minutes."]}}